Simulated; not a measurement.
{"material": "amorphous Zn₀.₉Mg₀.₁O₁ on GaN", "family": "amorphous insulators on GaN and silicon carbide", "design": {"channel": "GaN", "host": "Zn", "guest": "Mg", "share": 0.1, "nitrogen": 0}, "what": "one periodic stack of amorphous Zn₀.₉Mg₀.₁O₁ and GaN(0001), with two interfaces", "formula": "Ga120Mg7Zn66H18N120O82", "method": "Quenched from the melt with the learned potential PET-MAD, and partly relaxed in r²SCAN with the channel's inner planes held. The barriers use this stack's line-up, HSE06 edges for the channel, and dielectric-dependent PBE0 edges for the vibrating glass. The channel is two mirrored halves, whose backs are capped with hydrogen and face each other across a gap.", "check_against_measurements": {"summary": "Barriers for holes were compared with 18 photoemission values from three groups, mostly of simple oxides on GaN. A change of insulator within one group's values was 0.63 eV off, against 1.03 eV for predicting no change, but among the metal oxides alone it was hardly better than predicting no change. Barriers for electrons failed the same check (1.6 eV off, no better than no change), and oxynitrides, the interface's own dipole and the other properties are unchecked.", "properties": {"barrier for holes": {"bar": "missed, with an error in a change of 0.63 eV, where 0.5 was allowed and predicting no change gives 1.03", "least_change_taken_as_resolved": "0.65 eV"}}, "failed": {"barrier for electrons": "an error in a change of 1.63 eV, against a bar of 0.50 and 1.60 for predicting no change"}}, "known_limit": "Against 12 measured cases on GaN and SiC, ten of this method's conduction edges were within about 0.8 eV, as often high as low. MgO's was about 3 eV too low, and that of an oxide of Al and Ti 1.5 eV too high. So a change in the barrier for electrons between insulators was no better than predicting none.", "caveats": ["By our own rule, a cell is partly crystallised if its cations' strongest Bragg peak is over half a perfect crystal's. Glassy ones have 0.15 to 0.4 of it, and some lie between.", "The hybrid's gaps of these glasses can miss those of real films by about 2 eV either way. Silica's is 9.9 eV against a measured 8.9 (Afanas'ev and Stesmans, 2000), and MgO's barriers on GaN are 2.3 eV for holes and 0.1 for electrons, against a measured 1.2 and 2.8 (Supardan and colleagues, 2019)."], "against_photoemission": "This very pair wasn't compared. In the check's ZnO on GaN, the barrier for holes is 0.71 eV below one group's measured value. This design may miss by another amount.", "quench_ps": 14.7, "partly_crystallised": false, "strongest_bragg_peak_of_the_cations": 0.44, "barriers_ev": {"electrons": -0.313, "holes": 0.22}, "r2scan_gap_at_one_k_point_ev": 1.59, "largest_force_left_ev_angstrom": 0.026, "structure_from_learned_potential": {"lattice_angstrom": [[9.567, 5.524, 0.0], [-9.567, 5.524, 0.0], [0.0, 0.0, 49.107]], "sites_fractional": [["Ga", 0.9978, 0.4977, 0.5705], ["Ga", 0.1645, 0.8342, 0.5708], ["Ga", 0.9946, 0.9976, 0.5717], ["Ga", 0.1617, 0.3312, 0.571], ["Ga", 0.3323, 0.6669, 0.5702], ["Ga", 0.3285, 0.1657, 0.5707], ["Ga", 0.4979, 0.4982, 0.5694], ["Ga", 0.6641, 0.8332, 0.5709], ["Ga", 0.4974, 0.0005, 0.5714], ["Ga", 0.6637, 0.3311, 0.5705], ["Ga", 0.8321, 0.6649, 0.5705], ["Ga", 0.8306, 0.1659, 0.5721], ["N", 0.1645, 0.6667, 0.5584], ["N", 0.3303, 0.0002, 0.5581], ["N", 0.1611, 0.1642, 0.5585], ["N", 0.3295, 0.498, 0.5581], ["N", 0.4986, 0.8334, 0.5581], ["N", 0.4957, 0.3304, 0.5576], ["N", 0.6656, 0.6668, 0.5582], ["N", 0.8304, 0.9989, 0.5585], ["N", 0.6648, 0.1648, 0.5583], ["N", 0.8322, 0.4991, 0.5579], ["N", 0.9976, 0.8333, 0.5583], ["N", 0.9969, 0.3318, 0.558], ["Ga", 0.1663, 0.6667, 0.5184], ["Ga", 0.3333, 0.0001, 0.5184], ["Ga", 0.1659, 0.1662, 0.5185], ["Ga", 0.3325, 0.4996, 0.5182], ["Ga", 0.5001, 0.8337, 0.5184], ["Ga", 0.4995, 0.3326, 0.5181], ["Ga", 0.6669, 0.6671, 0.5183], ["Ga", 0.8332, 0.0002, 0.5186], ["Ga", 0.6667, 0.1662, 0.5186], ["Ga", 0.8333, 0.4999, 0.5182], ["Ga", 0.9999, 0.8337, 0.5184], ["Ga", 0.9994, 0.3328, 0.5184], ["N", 0.0, 0.5, 0.5054], ["N", 0.1667, 0.8333, 0.5054], ["N", 0.0, 0.0, 0.5054], ["N", 0.1667, 0.3333, 0.5054], ["N", 0.3333, 0.6667, 0.5054], ["N", 0.3333, 0.1667, 0.5054], ["N", 0.5, 0.5, 0.5054], ["N", 0.6667, 0.8333, 0.5054], ["N", 0.5, 0.0, 0.5054], ["N", 0.6667, 0.3333, 0.5054], ["N", 0.8333, 0.6667, 0.5054], ["N", 0.8333, 0.1667, 0.5054], ["Ga", 0.0, 0.5, 0.4656], ["Ga", 0.1667, 0.8333, 0.4656], ["Ga", 0.0, 0.0, 0.4656], ["Ga", 0.1667, 0.3333, 0.4656], ["Ga", 0.3333, 0.6667, 0.4656], ["Ga", 0.3333, 0.1667, 0.4656], ["Ga", 0.5, 0.5, 0.4656], ["Ga", 0.6667, 0.8333, 0.4656], ["Ga", 0.5, 0.0, 0.4656], ["Ga", 0.6667, 0.3333, 0.4656], ["Ga", 0.8333, 0.6667, 0.4656], ["Ga", 0.8333, 0.1667, 0.4656], ["N", 0.1667, 0.6667, 0.4525], ["N", 0.3333, 1.0, 0.4525], ["N", 0.1667, 0.1667, 0.4525], ["N", 0.3333, 0.5, 0.4525], ["N", 0.5, 0.8333, 0.4525], ["N", 0.5, 0.3333, 0.4525], ["N", 0.6667, 0.6667, 0.4525], ["N", 0.8333, 1.0, 0.4525], ["N", 0.6667, 0.1667, 0.4525], ["N", 0.8333, 0.5, 0.4525], ["N", 0.0, 0.8333, 0.4525], ["N", 1.0, 0.3333, 0.4525], ["Ga", 0.1667, 0.6667, 0.4127], ["Ga", 0.3333, 1.0, 0.4127], ["Ga", 0.1667, 0.1667, 0.4127], ["Ga", 0.3333, 0.5, 0.4127], ["Ga", 0.5, 0.8333, 0.4127], ["Ga", 0.5, 0.3333, 0.4127], ["Ga", 0.6667, 0.6667, 0.4127], ["Ga", 0.8333, 1.0, 0.4127], ["Ga", 0.6667, 0.1667, 0.4127], ["Ga", 0.8333, 0.5, 0.4127], ["Ga", 0.0, 0.8333, 0.4127], ["Ga", 1.0, 0.3333, 0.4127], ["N", 0.0, 0.5, 0.3997], ["N", 0.1667, 0.8333, 0.3997], ["N", 0.0, 0.0, 0.3997], ["N", 0.1667, 0.3333, 0.3997], ["N", 0.3333, 0.6667, 0.3997], ["N", 0.3333, 0.1667, 0.3997], ["N", 0.5, 0.5, 0.3997], ["N", 0.6667, 0.8333, 0.3997], ["N", 0.5, 0.0, 0.3997], ["N", 0.6667, 0.3333, 0.3997], ["N", 0.8333, 0.6667, 0.3997], ["N", 0.8333, 0.1667, 0.3997], ["Ga", 0.0, 0.5, 0.3598], ["Ga", 0.1667, 0.8333, 0.3598], ["Ga", 0.0, 0.0, 0.3598], ["Ga", 0.1667, 0.3333, 0.3598], ["Ga", 0.3333, 0.6667, 0.3598], ["Ga", 0.3333, 0.1667, 0.3598], ["Ga", 0.5, 0.5, 0.3598], ["Ga", 0.6667, 0.8333, 0.3598], ["Ga", 0.5, 0.0, 0.3598], ["Ga", 0.6667, 0.3333, 0.3598], ["Ga", 0.8333, 0.6667, 0.3598], ["Ga", 0.8333, 0.1667, 0.3598], ["N", 0.1667, 0.6667, 0.3468], ["N", 0.3333, 1.0, 0.3468], ["N", 0.1667, 0.1667, 0.3468], ["N", 0.3333, 0.5, 0.3468], ["N", 0.5, 0.8333, 0.3468], ["N", 0.5, 0.3333, 0.3468], ["N", 0.6667, 0.6667, 0.3468], ["N", 0.8333, 1.0, 0.3468], ["N", 0.6667, 0.1667, 0.3468], ["N", 0.8333, 0.5, 0.3468], ["N", 0.0, 0.8333, 0.3468], ["N", 1.0, 0.3333, 0.3468], ["H", 0.3333, 1.0, 0.326], ["H", 0.1667, 0.1667, 0.326], ["H", 0.3333, 0.5, 0.326], ["H", 0.5, 0.8333, 0.326], ["H", 0.6667, 0.6667, 0.326], ["H", 0.6667, 0.1667, 0.326], ["H", 0.8333, 0.5, 0.326], ["H", 0.0, 0.8333, 0.326], ["H", 1.0, 0.3333, 0.326], ["Ga", 0.0045, 0.5027, 0.9993], ["Ga", 0.1696, 0.835, 0.9997], ["Ga", 0.9982, 0.0025, 0.999], ["Ga", 0.1669, 0.3369, 0.9994], ["Ga", 0.3387, 0.6698, 0.0001], ["Ga", 0.3308, 0.1647, 0.0009], ["Ga", 0.502, 0.4985, 0.9995], ["Ga", 0.6684, 0.8358, 0.0014], ["Ga", 0.5003, 0.0021, 0.0027], ["Ga", 0.6688, 0.3336, 0.0012], ["Ga", 0.835, 0.6652, 0.9994], ["Ga", 0.8343, 0.1693, 0.9988], ["N", 0.1705, 0.6688, 0.0127], ["N", 0.3314, 0.0001, 0.0141], ["N", 0.1646, 0.1684, 0.0126], ["N", 0.3363, 0.5011, 0.0125], ["N", 0.5014, 0.8343, 0.0141], ["N", 0.4998, 0.3324, 0.013], ["N", 0.6684, 0.6657, 0.0125], ["N", 0.8351, 0.0035, 0.0131], ["N", 0.6695, 0.1684, 0.0138], ["N", 0.8369, 0.5017, 0.0129], ["N", 0.0003, 0.835, 0.0118], ["N", 0.001, 0.3354, 0.0127], ["Ga", 0.1672, 0.6669, 0.0526], ["Ga", 0.3326, 0.9998, 0.0534], ["Ga", 0.166, 0.1669, 0.0526], ["Ga", 0.3337, 0.5, 0.0526], ["Ga", 0.5, 0.833, 0.0534], ["Ga", 0.4999, 0.3333, 0.0529], ["Ga", 0.667, 0.6662, 0.0527], ["Ga", 0.8341, 0.0011, 0.0528], ["Ga", 0.6679, 0.1671, 0.0532], ["Ga", 0.8343, 0.5006, 0.0528], ["Ga", 0.0001, 0.8338, 0.0523], ["Ga", 0.0, 0.3335, 0.0525], ["N", 0.0, 0.5, 0.0659], ["N", 0.1667, 0.8333, 0.0659], ["N", 0.0, 0.0, 0.0659], ["N", 0.1667, 0.3333, 0.0659], ["N", 0.3333, 0.6667, 0.0659], ["N", 0.3333, 0.1667, 0.0659], ["N", 0.5, 0.5, 0.0659], ["N", 0.6667, 0.8333, 0.0659], ["N", 0.5, 0.0, 0.0659], ["N", 0.6667, 0.3333, 0.0659], ["N", 0.8333, 0.6667, 0.0659], ["N", 0.8333, 0.1667, 0.0659], ["Ga", 0.0, 0.5, 0.1058], ["Ga", 0.1667, 0.8333, 0.1058], ["Ga", 0.0, 0.0, 0.1058], ["Ga", 0.1667, 0.3333, 0.1058], ["Ga", 0.3333, 0.6667, 0.1058], ["Ga", 0.3333, 0.1667, 0.1058], ["Ga", 0.5, 0.5, 0.1058], ["Ga", 0.6667, 0.8333, 0.1058], ["Ga", 0.5, 0.0, 0.1058], ["Ga", 0.6667, 0.3333, 0.1058], ["Ga", 0.8333, 0.6667, 0.1058], ["Ga", 0.8333, 0.1667, 0.1058], ["N", 0.1667, 0.6667, 0.1188], ["N", 0.3333, 1.0, 0.1188], ["N", 0.1667, 0.1667, 0.1188], ["N", 0.3333, 0.5, 0.1188], ["N", 0.5, 0.8333, 0.1188], ["N", 0.5, 0.3333, 0.1188], ["N", 0.6667, 0.6667, 0.1188], ["N", 0.8333, 1.0, 0.1188], ["N", 0.6667, 0.1667, 0.1188], ["N", 0.8333, 0.5, 0.1188], ["N", 0.0, 0.8333, 0.1188], ["N", 1.0, 0.3333, 0.1188], ["Ga", 0.1667, 0.6667, 0.1587], ["Ga", 0.3333, 1.0, 0.1587], ["Ga", 0.1667, 0.1667, 0.1587], ["Ga", 0.3333, 0.5, 0.1587], ["Ga", 0.5, 0.8333, 0.1587], ["Ga", 0.5, 0.3333, 0.1587], ["Ga", 0.6667, 0.6667, 0.1587], ["Ga", 0.8333, 1.0, 0.1587], ["Ga", 0.6667, 0.1667, 0.1587], ["Ga", 0.8333, 0.5, 0.1587], ["Ga", 0.0, 0.8333, 0.1587], ["Ga", 1.0, 0.3333, 0.1587], ["N", 0.0, 0.5, 0.1717], ["N", 0.1667, 0.8333, 0.1717], ["N", 0.0, 0.0, 0.1717], ["N", 0.1667, 0.3333, 0.1717], ["N", 0.3333, 0.6667, 0.1717], ["N", 0.3333, 0.1667, 0.1717], ["N", 0.5, 0.5, 0.1717], ["N", 0.6667, 0.8333, 0.1717], ["N", 0.5, 0.0, 0.1717], ["N", 0.6667, 0.3333, 0.1717], ["N", 0.8333, 0.6667, 0.1717], ["N", 0.8333, 0.1667, 0.1717], ["Ga", 0.0, 0.5, 0.2116], ["Ga", 0.1667, 0.8333, 0.2116], ["Ga", 0.0, 0.0, 0.2116], ["Ga", 0.1667, 0.3333, 0.2116], ["Ga", 0.3333, 0.6667, 0.2116], ["Ga", 0.3333, 0.1667, 0.2116], ["Ga", 0.5, 0.5, 0.2116], ["Ga", 0.6667, 0.8333, 0.2116], ["Ga", 0.5, 0.0, 0.2116], ["Ga", 0.6667, 0.3333, 0.2116], ["Ga", 0.8333, 0.6667, 0.2116], ["Ga", 0.8333, 0.1667, 0.2116], ["N", 0.1667, 0.6667, 0.2246], ["N", 0.3333, 1.0, 0.2246], ["N", 0.1667, 0.1667, 0.2246], ["N", 0.3333, 0.5, 0.2246], ["N", 0.5, 0.8333, 0.2246], ["N", 0.5, 0.3333, 0.2246], ["N", 0.6667, 0.6667, 0.2246], ["N", 0.8333, 1.0, 0.2246], ["N", 0.6667, 0.1667, 0.2246], ["N", 0.8333, 0.5, 0.2246], ["N", 0.0, 0.8333, 0.2246], ["N", 1.0, 0.3333, 0.2246], ["H", 0.3333, 1.0, 0.2454], ["H", 0.1667, 0.1667, 0.2454], ["H", 0.3333, 0.5, 0.2454], ["H", 0.5, 0.8333, 0.2454], ["H", 0.6667, 0.6667, 0.2454], ["H", 0.6667, 0.1667, 0.2454], ["H", 0.8333, 0.5, 0.2454], ["H", 0.0, 0.8333, 0.2454], ["H", 1.0, 0.3333, 0.2454], ["O", 0.9921, 0.3261, 0.6676], ["O", 0.5342, 0.6715, 0.7075], ["Zn", 0.1551, 0.8234, 0.6806], ["O", 0.4959, 0.1767, 0.9223], ["O", 0.0624, 0.8662, 0.9091], ["O", 0.6792, 0.4881, 0.7069], ["Zn", 0.8256, 0.4869, 0.6238], ["Zn", 0.8218, 0.1667, 0.6857], ["O", 0.8315, 0.4835, 0.6623], ["Zn", 0.8382, 0.4845, 0.9458], ["Zn", 0.3144, 0.1791, 0.6769], ["Zn", 0.9837, 0.9909, 0.7486], ["O", 0.6203, 0.7646, 0.7657], ["O", 0.9407, 0.3642, 0.7863], ["O", 0.9951, 0.0059, 0.9601], ["Zn", 0.0965, 0.2575, 0.8833], ["O", 0.8392, 0.2147, 0.7249], ["Zn", 0.884, 0.9964, 0.8438], ["O", 0.7358, 0.8431, 0.8256], ["Zn", 0.6149, 0.7136, 0.89], ["O", 0.8331, 0.6642, 0.6088], ["Zn", 0.7137, 0.6402, 0.8306], ["O", 0.2991, 0.1704, 0.8086], ["Zn", 0.5477, 0.8183, 0.8337], ["O", 0.7435, 0.6818, 0.8687], ["O", 0.8338, 0.1751, 0.9613], ["Zn", 0.9891, 0.3261, 0.628], ["O", 0.5, 0.1752, 0.7458], ["O", 0.6685, 0.6639, 0.6618], ["Zn", 0.6701, 0.2079, 0.7309], ["Zn", 0.1639, 0.6669, 0.6233], ["Zn", 0.2695, 0.2548, 0.7397], ["Zn", 0.146, 0.4682, 0.7767], ["Mg", 0.8198, 0.0024, 0.938], ["O", 0.4931, 0.3306, 0.6616], ["O", 0.4833, 0.7666, 0.8714], ["O", 0.1749, 0.3844, 0.8104], ["O", 0.3402, 0.9318, 0.7758], ["O", 0.6186, 0.2514, 0.8108], ["Zn", 0.5114, 0.1028, 0.7857], ["Zn", 0.1652, 0.1772, 0.9471], ["Zn", 0.6673, 0.1291, 0.8338], ["O", 0.1649, 0.5396, 0.9147], ["O", 0.3382, 0.4917, 0.6608], ["Mg", 0.1953, 0.6821, 0.9432], ["O", 0.6601, 0.8313, 0.6095], ["O", 0.1595, 0.3295, 0.6093], ["O", 0.8017, 0.9936, 0.6671], ["Zn", 0.9816, 0.2883, 0.8188], ["O", 0.8378, 0.6595, 0.9602], ["O", 0.4775, 0.9862, 0.6084], ["O", 0.2514, 0.4275, 0.8671], ["Zn", 0.3143, 0.6013, 0.8886], ["O", 0.1712, 0.347, 0.9611], ["Zn", 0.1972, 0.0483, 0.8408], ["Zn", 0.4578, 0.9822, 0.6826], ["Zn", 0.5672, 0.3973, 0.7424], ["O", 0.6609, 0.342, 0.6073], ["O", 0.2905, 0.016, 0.8716], ["Zn", 0.0067, 0.5032, 0.6792], ["O", 0.6715, 0.3363, 0.9634], ["Zn", 0.1931, 0.6701, 0.726], ["O", 0.6132, 0.1087, 0.872], ["Zn", 0.6363, 0.8093, 0.6773], ["Zn", 0.6944, 0.7765, 0.731], ["O", 0.5853, 0.9768, 0.8054], ["O", 0.2205, 0.5254, 0.7066], ["O", 0.8564, 0.1627, 0.843], ["Zn", 0.9303, 0.221, 0.758], ["Mg", 0.3462, 0.0041, 0.9431], ["O", 0.331, 0.6646, 0.6084], ["Zn", 0.9987, 0.3395, 0.94], ["O", 0.6319, 0.1569, 0.6889], ["O", 0.138, 0.2973, 0.7574], ["Zn", 0.4934, 0.3176, 0.8257], ["O", 0.3204, 0.1572, 0.9632], ["O", 0.5062, 0.4937, 0.9607], ["O", 0.4742, 0.3181, 0.8643], ["O", 0.4974, 0.4988, 0.6073], ["O", 0.0156, 0.5137, 0.9615], ["Zn", 0.1504, 0.1607, 0.6268], ["O", 0.4339, 0.4471, 0.7555], ["Zn", 0.7231, 0.9237, 0.7896], ["Zn", 0.7816, 0.187, 0.8949], ["Mg", 0.3386, 0.4996, 0.8319], ["Zn", 0.4834, 0.1747, 0.8832], ["Zn", 0.8896, 0.7859, 0.8915], ["Mg", 0.7922, 0.4146, 0.7945], ["O", 0.8447, 0.1657, 0.6092], ["O", 0.0578, 0.0778, 0.8623], ["O", 0.1661, 0.6693, 0.6616], ["Zn", 0.3315, 0.0044, 0.6254], ["Zn", 0.3249, 0.9982, 0.7383], ["O", 0.7396, 0.4178, 0.7569], ["O", 0.8796, 0.8906, 0.7176], ["O", 0.4535, 0.5608, 0.9096], ["Zn", 0.5069, 0.9298, 0.8928], ["O", 0.7685, 0.814, 0.9173], ["Zn", 0.3313, 0.4962, 0.6231], ["O", 0.9046, 0.0517, 0.7758], ["O", 0.3527, 0.6756, 0.9618], ["O", 0.9871, 0.9906, 0.6104], ["O", 0.8498, 0.3877, 0.9124], ["Zn", 0.4979, 0.3295, 0.6234], ["O", 0.3193, 0.1656, 0.6091], ["O", 0.1818, 0.0499, 0.7513], ["Zn", 0.1976, 0.9758, 0.7886], ["O", 0.4933, 0.0031, 0.9657], ["O", 0.2977, 0.8667, 0.7104], ["Zn", 0.5118, 0.5953, 0.7853], ["Zn", 0.3717, 0.5563, 0.7325], ["Zn", 0.8551, 0.5264, 0.7301], ["O", 0.6692, 0.8382, 0.9641], ["O", 0.076, 0.6641, 0.8667], ["Zn", 0.0041, 0.5205, 0.8925], ["Mg", 0.1787, 0.3486, 0.6834], ["Zn", 0.2064, 0.2517, 0.7909], ["Zn", 0.0007, 0.6983, 0.8341], ["O", 0.1235, 0.1475, 0.6657], ["Zn", 0.5146, 0.856, 0.9482], ["O", 0.4063, 0.6731, 0.8105], ["Zn", 0.4949, 0.8394, 0.625], ["Zn", 0.3264, 0.6503, 0.6762], ["Zn", 0.82, 0.0018, 0.6275], ["O", 0.1725, 0.8368, 0.9616], ["Zn", 0.6625, 0.661, 0.6235], ["O", 0.5167, 0.5037, 0.8184], ["O", 0.8346, 0.5749, 0.8166], ["O", 0.3117, 0.0097, 0.6641], ["Zn", 0.3944, 0.3912, 0.8877], ["O", 0.2362, 0.2367, 0.9103], ["O", 0.0903, 0.8809, 0.8191], ["Zn", 0.6716, 0.677, 0.9466], ["O", 0.999, 0.4953, 0.6089], ["O", 0.3342, 0.8506, 0.9162], ["O", 0.1586, 0.8335, 0.6092], ["Zn", 0.9927, 0.8278, 0.6271], ["O", 0.2726, 0.6358, 0.7582], ["Zn", 0.6519, 0.1605, 0.9448], ["Zn", 0.6541, 0.3374, 0.6789], ["Zn", 0.205, 0.8273, 0.8867], ["Zn", 0.9626, 0.9749, 0.6816], ["Zn", 0.3775, 0.7865, 0.7855], ["Zn", 0.4955, 0.3157, 0.9465], ["Zn", 0.1679, 0.0576, 0.8944], ["Mg", 0.3402, 0.507, 0.9435], ["O", 0.9847, 0.8179, 0.6665], ["Zn", 0.816, 0.6403, 0.6792], ["O", 0.6513, 0.0053, 0.9211], ["O", 0.4811, 0.8342, 0.6643], ["O", 0.0129, 0.6258, 0.7101], ["O", 0.9477, 0.1931, 0.9096], ["Zn", 0.0043, 0.8388, 0.9476], ["O", 0.3221, 0.312, 0.7037], ["Zn", 0.5003, 0.4967, 0.6828]]}, "structure_after_r2scan": {"lattice_angstrom": [[9.567, 5.524, 0.0], [-9.567, 5.524, 0.0], [0.0, 0.0, 49.107]], "sites_fractional": [["Ga", 0.9993, 0.4978, 0.5709], ["Ga", 0.1659, 0.8347, 0.5712], ["Ga", 0.9962, 0.9981, 0.5722], ["Ga", 0.1629, 0.3314, 0.5715], ["Ga", 0.3338, 0.6671, 0.5706], ["Ga", 0.33, 0.1661, 0.5711], ["Ga", 0.4993, 0.4985, 0.5698], ["Ga", 0.6656, 0.8338, 0.5713], ["Ga", 0.4986, 0.0006, 0.5718], ["Ga", 0.6653, 0.3316, 0.5709], ["Ga", 0.8336, 0.6655, 0.5709], ["Ga", 0.8323, 0.1664, 0.5727], ["N", 0.166, 0.6672, 0.5586], ["N", 0.3317, 0.0007, 0.5583], ["N", 0.1626, 0.1648, 0.5587], ["N", 0.3308, 0.4982, 0.5583], ["N", 0.4998, 0.8337, 0.5582], ["N", 0.4972, 0.3308, 0.5578], ["N", 0.6671, 0.6673, 0.5583], ["N", 0.832, 0.9996, 0.5587], ["N", 0.6664, 0.1652, 0.5586], ["N", 0.8338, 0.4997, 0.5581], ["N", 0.999, 0.8338, 0.5585], ["N", 0.9984, 0.332, 0.5582], ["Ga", 0.1665, 0.6668, 0.5186], ["Ga", 0.3334, 0.0003, 0.5186], ["Ga", 0.166, 0.1663, 0.5188], ["Ga", 0.3326, 0.4995, 0.5184], ["Ga", 0.5003, 0.8338, 0.5185], ["Ga", 0.4996, 0.3326, 0.5183], ["Ga", 0.6671, 0.6673, 0.5185], ["Ga", 0.8334, 0.0003, 0.5189], ["Ga", 0.6669, 0.1663, 0.5189], ["Ga", 0.8335, 0.5, 0.5184], ["Ga", 1.0, 0.8338, 0.5186], ["Ga", 0.9996, 0.3328, 0.5186], ["N", 0.0, 0.5, 0.5054], ["N", 0.1667, 0.8333, 0.5054], ["N", 0.0, 0.0, 0.5054], ["N", 0.1667, 0.3333, 0.5054], ["N", 0.3333, 0.6667, 0.5054], ["N", 0.3333, 0.1667, 0.5054], ["N", 0.5, 0.5, 0.5054], ["N", 0.6667, 0.8333, 0.5054], ["N", 0.5, 0.0, 0.5054], ["N", 0.6667, 0.3333, 0.5054], ["N", 0.8333, 0.6667, 0.5054], ["N", 0.8333, 0.1667, 0.5054], ["Ga", 0.0, 0.5, 0.4656], ["Ga", 0.1667, 0.8333, 0.4656], ["Ga", 0.0, 0.0, 0.4656], ["Ga", 0.1667, 0.3333, 0.4656], ["Ga", 0.3333, 0.6667, 0.4656], ["Ga", 0.3333, 0.1667, 0.4656], ["Ga", 0.5, 0.5, 0.4656], ["Ga", 0.6667, 0.8333, 0.4656], ["Ga", 0.5, 0.0, 0.4656], ["Ga", 0.6667, 0.3333, 0.4656], ["Ga", 0.8333, 0.6667, 0.4656], ["Ga", 0.8333, 0.1667, 0.4656], ["N", 0.1667, 0.6667, 0.4525], ["N", 0.3333, 1.0, 0.4525], ["N", 0.1667, 0.1667, 0.4525], ["N", 0.3333, 0.5, 0.4525], ["N", 0.5, 0.8333, 0.4525], ["N", 0.5, 0.3333, 0.4525], ["N", 0.6667, 0.6667, 0.4525], ["N", 0.8333, 1.0, 0.4525], ["N", 0.6667, 0.1667, 0.4525], ["N", 0.8333, 0.5, 0.4525], ["N", 0.0, 0.8333, 0.4525], ["N", 1.0, 0.3333, 0.4525], ["Ga", 0.1667, 0.6667, 0.4127], ["Ga", 0.3333, 1.0, 0.4127], ["Ga", 0.1667, 0.1667, 0.4127], ["Ga", 0.3333, 0.5, 0.4127], ["Ga", 0.5, 0.8333, 0.4127], ["Ga", 0.5, 0.3333, 0.4127], ["Ga", 0.6667, 0.6667, 0.4127], ["Ga", 0.8333, 1.0, 0.4127], ["Ga", 0.6667, 0.1667, 0.4127], ["Ga", 0.8333, 0.5, 0.4127], ["Ga", 0.0, 0.8333, 0.4127], ["Ga", 1.0, 0.3333, 0.4127], ["N", 0.0, 0.5, 0.3997], ["N", 0.1667, 0.8333, 0.3997], ["N", 0.0, 0.0, 0.3997], ["N", 0.1667, 0.3333, 0.3997], ["N", 0.3333, 0.6667, 0.3997], ["N", 0.3333, 0.1667, 0.3997], ["N", 0.5, 0.5, 0.3997], ["N", 0.6667, 0.8333, 0.3997], ["N", 0.5, 0.0, 0.3997], ["N", 0.6667, 0.3333, 0.3997], ["N", 0.8333, 0.6667, 0.3997], ["N", 0.8333, 0.1667, 0.3997], ["Ga", 0.0, 0.5, 0.3598], ["Ga", 0.1667, 0.8333, 0.3598], ["Ga", 0.0, 0.0, 0.3598], ["Ga", 0.1667, 0.3333, 0.3598], ["Ga", 0.3333, 0.6667, 0.3598], ["Ga", 0.3333, 0.1667, 0.3598], ["Ga", 0.5, 0.5, 0.3598], ["Ga", 0.6667, 0.8333, 0.3598], ["Ga", 0.5, 0.0, 0.3598], ["Ga", 0.6667, 0.3333, 0.3598], ["Ga", 0.8333, 0.6667, 0.3598], ["Ga", 0.8333, 0.1667, 0.3598], ["N", 0.1667, 0.6667, 0.3468], ["N", 0.3333, 1.0, 0.3468], ["N", 0.1667, 0.1667, 0.3468], ["N", 0.3333, 0.5, 0.3468], ["N", 0.5, 0.8333, 0.3468], ["N", 0.5, 0.3333, 0.3468], ["N", 0.6667, 0.6667, 0.3468], ["N", 0.8333, 1.0, 0.3468], ["N", 0.6667, 0.1667, 0.3468], ["N", 0.8333, 0.5, 0.3468], ["N", 0.0, 0.8333, 0.3468], ["N", 1.0, 0.3333, 0.3468], ["H", 0.3333, 1.0, 0.326], ["H", 0.1667, 0.1667, 0.326], ["H", 0.3333, 0.5, 0.326], ["H", 0.5, 0.8333, 0.326], ["H", 0.6667, 0.6667, 0.326], ["H", 0.6667, 0.1667, 0.326], ["H", 0.8333, 0.5, 0.326], ["H", 0.0, 0.8333, 0.326], ["H", 1.0, 0.3333, 0.326], ["Ga", 0.0046, 0.5023, 0.9993], ["Ga", 0.1698, 0.8346, 0.9996], ["Ga", 0.9982, 0.0018, 0.9988], ["Ga", 0.1668, 0.3362, 0.9993], ["Ga", 0.3388, 0.6692, 1.0], ["Ga", 0.331, 0.1642, 0.0009], ["Ga", 0.5019, 0.498, 0.9994], ["Ga", 0.6685, 0.8352, 0.0011], ["Ga", 0.5006, 0.0016, 0.0025], ["Ga", 0.6689, 0.333, 0.0011], ["Ga", 0.8347, 0.6645, 0.9992], ["Ga", 0.8343, 0.1688, 0.9987], ["N", 0.1709, 0.6686, 0.0128], ["N", 0.3318, 0.9997, 0.0141], ["N", 0.1647, 0.1678, 0.0126], ["N", 0.3363, 0.5004, 0.0125], ["N", 0.5018, 0.8341, 0.014], ["N", 0.5001, 0.332, 0.0131], ["N", 0.6686, 0.6653, 0.0125], ["N", 0.8352, 0.0029, 0.013], ["N", 0.6696, 0.168, 0.0138], ["N", 0.837, 0.5013, 0.0129], ["N", 0.0003, 0.8344, 0.0118], ["N", 0.0012, 0.335, 0.0127], ["Ga", 0.1673, 0.6669, 0.0525], ["Ga", 0.3327, 0.9998, 0.0533], ["Ga", 0.1659, 0.1669, 0.0525], ["Ga", 0.3336, 0.4999, 0.0524], ["Ga", 0.5, 0.833, 0.0532], ["Ga", 0.5, 0.3333, 0.0528], ["Ga", 0.667, 0.6662, 0.0525], ["Ga", 0.8341, 0.0011, 0.0526], ["Ga", 0.6678, 0.1671, 0.0531], ["Ga", 0.8343, 0.5006, 0.0526], ["Ga", 0.0, 0.8337, 0.0521], ["Ga", 1.0, 0.3335, 0.0524], ["N", 0.0, 0.5, 0.0659], ["N", 0.1667, 0.8333, 0.0659], ["N", 0.0, 0.0, 0.0659], ["N", 0.1667, 0.3333, 0.0659], ["N", 0.3333, 0.6667, 0.0659], ["N", 0.3333, 0.1667, 0.0659], ["N", 0.5, 0.5, 0.0659], ["N", 0.6667, 0.8333, 0.0659], ["N", 0.5, 0.0, 0.0659], ["N", 0.6667, 0.3333, 0.0659], ["N", 0.8333, 0.6667, 0.0659], ["N", 0.8333, 0.1667, 0.0659], ["Ga", 0.0, 0.5, 0.1058], ["Ga", 0.1667, 0.8333, 0.1058], ["Ga", 0.0, 0.0, 0.1058], ["Ga", 0.1667, 0.3333, 0.1058], ["Ga", 0.3333, 0.6667, 0.1058], ["Ga", 0.3333, 0.1667, 0.1058], ["Ga", 0.5, 0.5, 0.1058], ["Ga", 0.6667, 0.8333, 0.1058], ["Ga", 0.5, 0.0, 0.1058], ["Ga", 0.6667, 0.3333, 0.1058], ["Ga", 0.8333, 0.6667, 0.1058], ["Ga", 0.8333, 0.1667, 0.1058], ["N", 0.1667, 0.6667, 0.1188], ["N", 0.3333, 1.0, 0.1188], ["N", 0.1667, 0.1667, 0.1188], ["N", 0.3333, 0.5, 0.1188], ["N", 0.5, 0.8333, 0.1188], ["N", 0.5, 0.3333, 0.1188], ["N", 0.6667, 0.6667, 0.1188], ["N", 0.8333, 1.0, 0.1188], ["N", 0.6667, 0.1667, 0.1188], ["N", 0.8333, 0.5, 0.1188], ["N", 0.0, 0.8333, 0.1188], ["N", 1.0, 0.3333, 0.1188], ["Ga", 0.1667, 0.6667, 0.1587], ["Ga", 0.3333, 1.0, 0.1587], ["Ga", 0.1667, 0.1667, 0.1587], ["Ga", 0.3333, 0.5, 0.1587], ["Ga", 0.5, 0.8333, 0.1587], ["Ga", 0.5, 0.3333, 0.1587], ["Ga", 0.6667, 0.6667, 0.1587], ["Ga", 0.8333, 1.0, 0.1587], ["Ga", 0.6667, 0.1667, 0.1587], ["Ga", 0.8333, 0.5, 0.1587], ["Ga", 0.0, 0.8333, 0.1587], ["Ga", 1.0, 0.3333, 0.1587], ["N", 0.0, 0.5, 0.1717], ["N", 0.1667, 0.8333, 0.1717], ["N", 0.0, 0.0, 0.1717], ["N", 0.1667, 0.3333, 0.1717], ["N", 0.3333, 0.6667, 0.1717], ["N", 0.3333, 0.1667, 0.1717], ["N", 0.5, 0.5, 0.1717], ["N", 0.6667, 0.8333, 0.1717], ["N", 0.5, 0.0, 0.1717], ["N", 0.6667, 0.3333, 0.1717], ["N", 0.8333, 0.6667, 0.1717], ["N", 0.8333, 0.1667, 0.1717], ["Ga", 0.0, 0.5, 0.2116], ["Ga", 0.1667, 0.8333, 0.2116], ["Ga", 0.0, 0.0, 0.2116], ["Ga", 0.1667, 0.3333, 0.2116], ["Ga", 0.3333, 0.6667, 0.2116], ["Ga", 0.3333, 0.1667, 0.2116], ["Ga", 0.5, 0.5, 0.2116], ["Ga", 0.6667, 0.8333, 0.2116], ["Ga", 0.5, 0.0, 0.2116], ["Ga", 0.6667, 0.3333, 0.2116], ["Ga", 0.8333, 0.6667, 0.2116], ["Ga", 0.8333, 0.1667, 0.2116], ["N", 0.1667, 0.6667, 0.2246], ["N", 0.3333, 1.0, 0.2246], ["N", 0.1667, 0.1667, 0.2246], ["N", 0.3333, 0.5, 0.2246], ["N", 0.5, 0.8333, 0.2246], ["N", 0.5, 0.3333, 0.2246], ["N", 0.6667, 0.6667, 0.2246], ["N", 0.8333, 1.0, 0.2246], ["N", 0.6667, 0.1667, 0.2246], ["N", 0.8333, 0.5, 0.2246], ["N", 0.0, 0.8333, 0.2246], ["N", 1.0, 0.3333, 0.2246], ["H", 0.3333, 1.0, 0.2454], ["H", 0.1667, 0.1667, 0.2454], ["H", 0.3333, 0.5, 0.2454], ["H", 0.5, 0.8333, 0.2454], ["H", 0.6667, 0.6667, 0.2454], ["H", 0.6667, 0.1667, 0.2454], ["H", 0.8333, 0.5, 0.2454], ["H", 0.0, 0.8333, 0.2454], ["H", 1.0, 0.3333, 0.2454], ["O", 0.9976, 0.3265, 0.6688], ["O", 0.5463, 0.6785, 0.7088], ["Zn", 0.1622, 0.8249, 0.6813], ["O", 0.4968, 0.1756, 0.9223], ["O", 0.0577, 0.8547, 0.9087], ["O", 0.6876, 0.4934, 0.7069], ["Zn", 0.8292, 0.488, 0.6241], ["Zn", 0.8277, 0.1643, 0.6869], ["O", 0.8397, 0.4862, 0.6626], ["Zn", 0.8387, 0.4827, 0.9456], ["Zn", 0.3226, 0.1819, 0.6777], ["Zn", 0.998, 0.9959, 0.7491], ["O", 0.662, 0.7651, 0.7687], ["O", 0.9432, 0.3567, 0.7871], ["O", 0.9949, 0.0032, 0.9601], ["Zn", 0.1005, 0.2561, 0.8835], ["O", 0.8333, 0.1855, 0.7269], ["Zn", 0.8862, 0.002, 0.8469], ["O", 0.7435, 0.8417, 0.83], ["Zn", 0.6134, 0.708, 0.8896], ["O", 0.8362, 0.6656, 0.6092], ["Zn", 0.7145, 0.6222, 0.833], ["O", 0.2903, 0.1638, 0.8087], ["Zn", 0.5525, 0.815, 0.834], ["O", 0.732, 0.6495, 0.8713], ["O", 0.834, 0.1732, 0.9613], ["Zn", 0.9916, 0.3264, 0.6291], ["O", 0.5071, 0.1752, 0.7464], ["O", 0.673, 0.6653, 0.662], ["Zn", 0.6787, 0.2082, 0.7318], ["Zn", 0.1671, 0.668, 0.6235], ["Zn", 0.2834, 0.2612, 0.7418], ["Zn", 0.1552, 0.4591, 0.7768], ["Mg", 0.82, 0.9999, 0.9374], ["O", 0.5011, 0.3328, 0.662], ["O", 0.4847, 0.7643, 0.8717], ["O", 0.174, 0.3714, 0.8105], ["O", 0.352, 0.928, 0.7759], ["O", 0.6208, 0.247, 0.8105], ["Zn", 0.5258, 0.0955, 0.7853], ["Zn", 0.1656, 0.1748, 0.9469], ["Zn", 0.6714, 0.1293, 0.8342], ["O", 0.1672, 0.5356, 0.9149], ["O", 0.3461, 0.4934, 0.6613], ["Mg", 0.1955, 0.6802, 0.943], ["O", 0.663, 0.8325, 0.6097], ["O", 0.1618, 0.33, 0.6099], ["O", 0.8087, 0.994, 0.6676], ["Zn", 0.9854, 0.2952, 0.8214], ["O", 0.8366, 0.6575, 0.9602], ["O", 0.4794, 0.986, 0.6087], ["O", 0.2534, 0.4249, 0.8667], ["Zn", 0.3151, 0.5969, 0.8881], ["O", 0.1708, 0.3442, 0.9612], ["Zn", 0.2017, 0.0432, 0.8411], ["Zn", 0.4666, 0.9861, 0.6832], ["Zn", 0.5745, 0.3949, 0.7424], ["O", 0.664, 0.343, 0.6076], ["O", 0.2887, 0.0073, 0.8724], ["Zn", 0.0149, 0.506, 0.6795], ["O", 0.6716, 0.3352, 0.9634], ["Zn", 0.2042, 0.6719, 0.7265], ["O", 0.6121, 0.1047, 0.8719], ["Zn", 0.6435, 0.8121, 0.6781], ["Zn", 0.707, 0.7756, 0.7319], ["O", 0.606, 0.9785, 0.8058], ["O", 0.2303, 0.5281, 0.7066], ["O", 0.8625, 0.1721, 0.8467], ["Zn", 0.9334, 0.2153, 0.7596], ["Mg", 0.3474, 0.003, 0.9429], ["O", 0.334, 0.6648, 0.6087], ["Zn", 0.9969, 0.3364, 0.9396], ["O", 0.6412, 0.161, 0.6896], ["O", 0.1387, 0.2915, 0.7564], ["Zn", 0.4857, 0.3052, 0.8242], ["O", 0.3209, 0.1553, 0.9633], ["O", 0.5052, 0.4916, 0.9608], ["O", 0.4649, 0.3056, 0.8631], ["O", 0.5001, 0.4994, 0.6076], ["O", 0.0165, 0.5134, 0.9616], ["Zn", 0.1534, 0.1616, 0.6275], ["O", 0.4478, 0.4536, 0.7552], ["Zn", 0.7499, 0.9229, 0.7931], ["Zn", 0.7862, 0.1824, 0.8931], ["Mg", 0.3416, 0.4875, 0.8309], ["Zn", 0.4814, 0.1692, 0.8831], ["Zn", 0.8825, 0.7655, 0.8921], ["Mg", 0.7957, 0.4093, 0.794], ["O", 0.848, 0.1667, 0.6098], ["O", 0.0644, 0.0786, 0.8624], ["O", 0.173, 0.6715, 0.6617], ["Zn", 0.335, 0.0059, 0.6261], ["Zn", 0.3342, 0.9995, 0.7385], ["O", 0.7488, 0.4113, 0.7556], ["O", 0.8927, 0.8988, 0.7185], ["O", 0.4528, 0.554, 0.9096], ["Zn", 0.5071, 0.9273, 0.8928], ["O", 0.7677, 0.8106, 0.9167], ["Zn", 0.3341, 0.4962, 0.6236], ["O", 0.9413, 0.0592, 0.7812], ["O", 0.3523, 0.6732, 0.962], ["O", 0.9906, 0.9917, 0.6108], ["O", 0.8527, 0.3822, 0.9131], ["Zn", 0.5007, 0.3306, 0.6239], ["O", 0.3223, 0.1665, 0.6095], ["O", 0.1951, 0.0527, 0.7518], ["Zn", 0.2118, 0.9757, 0.7889], ["O", 0.4943, 0.0019, 0.9655], ["O", 0.3071, 0.8678, 0.7107], ["Zn", 0.5271, 0.5953, 0.7857], ["Zn", 0.3802, 0.5563, 0.7323], ["Zn", 0.8612, 0.5319, 0.7294], ["O", 0.6684, 0.8354, 0.9639], ["O", 0.0795, 0.655, 0.8666], ["Zn", 0.0052, 0.5127, 0.8925], ["Mg", 0.1876, 0.3505, 0.6843], ["Zn", 0.1554, 0.2048, 0.7923], ["Zn", 0.0083, 0.6921, 0.8335], ["O", 0.132, 0.1513, 0.6664], ["Zn", 0.514, 0.8536, 0.9476], ["O", 0.4138, 0.6681, 0.8106], ["Zn", 0.4977, 0.8398, 0.6255], ["Zn", 0.3336, 0.653, 0.6761], ["Zn", 0.8228, 0.0022, 0.6281], ["O", 0.173, 0.8356, 0.9617], ["Zn", 0.6647, 0.6615, 0.6239], ["O", 0.5225, 0.4977, 0.8186], ["O", 0.8395, 0.5676, 0.8169], ["O", 0.3191, 0.0124, 0.6648], ["Zn", 0.3951, 0.3858, 0.8872], ["O", 0.2364, 0.2293, 0.9102], ["O", 0.1062, 0.8735, 0.8191], ["Zn", 0.6691, 0.6738, 0.946], ["O", 0.002, 0.4953, 0.6092], ["O", 0.3352, 0.8469, 0.9166], ["O", 0.1615, 0.8347, 0.6095], ["Zn", 0.9962, 0.829, 0.6276], ["O", 0.2783, 0.6304, 0.7587], ["Zn", 0.6533, 0.1598, 0.9439], ["Zn", 0.6622, 0.3395, 0.679], ["Zn", 0.2047, 0.8191, 0.8868], ["Zn", 0.972, 0.9792, 0.6824], ["Zn", 0.378, 0.7782, 0.7864], ["Zn", 0.4953, 0.3144, 0.9464], ["Zn", 0.1623, 0.0476, 0.8944], ["Mg", 0.338, 0.5046, 0.9431], ["O", 0.9916, 0.8204, 0.667], ["Zn", 0.8221, 0.643, 0.6787], ["O", 0.6523, 0.0033, 0.9209], ["O", 0.4883, 0.837, 0.6647], ["O", 0.024, 0.6291, 0.7107], ["O", 0.9493, 0.1882, 0.9095], ["Zn", 0.0042, 0.8363, 0.9474], ["O", 0.3326, 0.3152, 0.7048], ["Zn", 0.5079, 0.4979, 0.6835]]}, "definitions": "The barrier for holes is the channel's valence edge less the insulator's, and that for electrons is the insulator's conduction edge less the channel's. By our own rule, the glass's valence edge passes over one filled level for every 20 anions, which in oxides usually puts it 0.2 to 0.7 eV under the highest, and with nitrogen can put it further. Its conduction edge passes over up to as many empty levels that are spread over fewer than ten atoms.", "run_times": ["r²SCAN and HSE06 on the channel's crystal (4 atoms): 11 s on 16 vCPUs (Intel Xeon).", "melt, quench and vibrations of the glass with PET-MAD, 6 runs (140 atoms): 2,231 to 3,985 s each on 4 vCPUs (AMD EPYC).", "r²SCAN relaxation of the glass in the DFT code, 6 runs (140 atoms): 378 to 1,699 s each on 16 vCPUs (Intel Xeon).", "levels of the glass in the DFT code, once with HSE06 and twice with dielectric-dependent PBE0, 6 runs (140 atoms): 658 to 1,449 s each on 16 vCPUs (Intel Xeon).", "melt and quench of the insulator on the channel with PET-MAD, 10 runs (323 atoms): 1,175 to 2,957 s each on 16 vCPUs (AMD EPYC, Intel Xeon).", "r²SCAN relaxation of the stack in the DFT code, 10 runs (413 atoms): 501 to 1,701 s each on 16 vCPUs (Intel Xeon)."]}